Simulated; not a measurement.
{"series": "Guests making the same hops into vacancies of amorphous TaN, in which only the guest changes", "guest": "Au", "host": "amorphous TaN", "what": "One Au atom on a site of Ta, hopping into a vacancy of that site's element beside it. A real glass needn't diffuse by vacancies, which can close up, above all when it's warm.", "method": "Plane-wave PAW DFT in our DFT code, in neutral cells at the host's own lattice, with a Gaussian smearing of 0.1 eV and no vibrational terms. r²SCAN relaxed the atoms to about 0.025 eV/Å, and ran climbing-image elastic bands to 0.06, at the one k-point (¼, ¼, ¼) and without the program's default test that a top has only one unstable direction. Its energies are single points with a search for lower electronic states, on a shifted 2×2×2 mesh, with a smooth cutoff centred on 510 eV, and are extrapolated to no smearing. PBEsol and RPBE have the same structures, scaled to the host's volume in that functional, with no relaxation or search of their own, so a very low barrier can come out negative. They start from r²SCAN's state, or for a foreign guest from V to Ni afresh, with a moment on it.", "search": "The learned potential PET-MAD-S 1.6 tried 24 random vacancies, each with up to three of its nearest like atoms. 23 stayed open at both ends of a hop with a barrier, and each took its easiest such hop. r²SCAN ran 12 of them for the host's own atom, and these are among those that it confirmed. So they aren't a fair sample of all its sites, and probably favour that atom over a guest. A guest starts from that atom's band. The potential also relaxed three bowed paths for it, and r²SCAN ran the lowest that went another way, if that was about as low. Other neighbours' hops, and the vacancy's way back round the guest, weren't tried.", "definitions": "The substitution energy is that of exchanging a host atom for the guest, with both elements as reservoirs. It and the binding count from any lower state to which the host relaxed once its atom was put back (host_settled_by_eV). A vacancy's formation energy is against its own element too. The binding is positive where the guest makes the vacancy cheaper to form. The barrier is the path's top over its start. The activation over the host's own atom is the guest's barrier, less that atom's on the same hop and less the binding. An element's reference is its crystal, relaxed in each functional: face-centred cubic Au; body-centred cubic Ta. A rate is (kT/h) exp(−barrier/kT), with that prefactor assumed, for a guest that is already at the start. It ignores the hop back, and so is no rate of diffusion. Neighbours lie within 0.45 Å of the sum of the two covalent radii. Charges and volumes are Bader's, and are null where the program warned of unstable basins at or beside the guest, and for Be, whose charges proved erratic. Moments are Hirshfeld's, and in a host that is otherwise no magnet a small one on the cell alone may be an artefact. atoms_near lists those within 3.6 Å of the guest, by their x, y and z from it in Å. band is at the one k-point, and gives each image's distance of the guest from its start in Å, and its energy in eV. Of the other bands, an unfinished one was usually stopped as too high, so its top is no saddle, and one to no well ends under 0.05 eV below its top. band's_warnings are the program's own codes. estimated_change_at_a_relaxed_volume_eV comes from the pressures and the bulk modulus, and isn't included in any value.", "lab_check": "This sort of host hasn't been checked. In metallic glasses, changes between guests in the main method's mean activation over the host's own atom missed those in measured activation energies of diffusion by 105% of their size.", "known_errors": "Sites differ, and one guest's barriers in one host scatter by a median 60% of their mean. A missed path leaves a barrier too high. Twice as many bowed paths from another seed moved 48 barriers by a mean of 0.000 eV (0.0% of their mean size). Going from the one k-point to the mesh moved 1309 barriers of voids and vacancies by a mean of 0.05 eV (5% of their mean size), and a 3×3×3 mesh then moved 16 voids' barriers by a mean of 0.02 eV (1% of their mean size). VASP's r²SCAN, on the same structures, differed from 23 barriers by a mean of 0.005 eV (0.5% of their mean size). The test of a top's order left 13 voids' barriers unchanged, 12 of them in metallic glasses. Three more, in trial cells of nitrides, gave no comparison, as the repeat found a lower start. No larger cell was tried.", "the_host": {"cells": "3 periodic cells with no surface, chosen from four or five for a low energy and no strong Bragg peak, though so small a cell can be partly ordered or demixed. Learned potentials quenched them from the melt (NEP89, under 1 GPa, at about 600 K/ps; PET-MAD-S 1.6 at about 300 K/ps), with springs to keep hot anions from pairing. The learned PET-MAD-S 1.6 annealed each briefly and kept whichever of 430 or more local disturbances, swaps of unlike atoms among them, lowered it, and r²SCAN relaxed it to about zero stress. Such a glass can still settle further, and a deposited film can be more porous, less pure or crystalline.", "atoms_in_a_cell": {"N": 56, "Ta": 56}, "in_r²SCAN_without_spin": {"density_g_cm3": 13.41, "one_cell's_rough_bulk_modulus_GPa": 250, "states_at_the_Fermi_level_per_eV_and_atom": 0.26, "mean_Bader_charges_e": {"N": -1.7, "Ta": 1.7}}}, "over_the_hops": {"on_Ta_sites": {"substitution_energy_eV": {"count": 3, "mean": {"r²SCAN": 3.43, "PBEsol": 3.51, "RPBE": 3.05}, "r²SCAN's_range": [1.97, 4.34], "r²SCAN's_standard_error": 0.74, "methods'_agreement_beyond_0.05_eV": {"on_each_member's_sign": {"agree": 3, "disagree": 0}, "on_each_pair's_order": {"agree": 3, "disagree": 0}}}, "binding_to_the_vacancy_eV": null, "barrier_eV": null, "activation_over_the_host's_own_atom_eV": null}}, "hops": [{"hop": 1, "cell": 1, "between_sites_of": "Ta", "no_barrier": "From both sites the guest relaxed to within 1 Å of one place, so it makes no hop between them.", "no_binding": "The guest's places with and without the vacancy are 3.5 Å apart, so the difference between two sites would count as binding.", "doubts": ["At the start, the guest lies over 1 Å from its place in the hop of the host's own atom."], "substitution_energy_eV": {"r²SCAN": 4.34, "PBEsol": 4.47, "RPBE": 3.94}, "barrier_of_the_host's_own_atom_eV": {"r²SCAN": 1.26, "PBEsol": 1.33, "RPBE": 1.25}, "vacancy's_formation_energy_with_no_guest_eV": {"r²SCAN": 1.42, "PBEsol": 1.67, "RPBE": 1.04}, "in_r²SCAN": {"with_no_vacancy": {"distance_from_the_site_Å": 0.7, "neighbours": {"N": {"count": 2, "shortest_Å": 2.17, "mean_Å": 2.17}, "Ta": {"count": 8, "shortest_Å": 2.71, "mean_Å": 2.94}}, "charge_e": -0.46, "volume_Å³": 18.4, "moment_μB": 0.0}, "at_the_start": {"neighbours": {"Ta": {"count": 6, "shortest_Å": 2.75, "mean_Å": 3.04}}, "charge_e": -0.62, "volume_Å³": 25.2, "moment_μB": 0.0, "atoms_near": "N -0.75 -2.41 0.70; Ta 1.98 1.73 -0.78; N 2.70 -0.28 -0.43; N -0.39 2.37 1.51; N -1.28 -0.90 -2.38; Ta -1.81 2.23 0.04; Ta 1.24 1.25 2.49; Ta -1.96 -2.18 -0.89; Ta -0.24 0.85 -2.94; N -1.84 1.92 -1.97; N -0.26 0.06 3.31; N 1.61 -2.60 -1.34; Ta 0.48 -1.96 -2.80"}}}, {"hop": 2, "cell": 2, "between_sites_of": "Ta", "no_barrier": "From both sites the guest relaxed to within 1 Å of one place, so it makes no hop between them.", "no_binding": "The guest's places with and without the vacancy are 1.1 Å apart, so the difference between two sites might count as binding.", "doubts": ["At the start, the guest lies over 1 Å from its place in the hop of the host's own atom."], "substitution_energy_eV": {"r²SCAN": 3.98, "PBEsol": 4.13, "RPBE": 3.64}, "barrier_of_the_host's_own_atom_eV": {"r²SCAN": 1.63, "RPBE": 1.68}, "vacancy's_formation_energy_with_no_guest_eV": {"r²SCAN": 2.39, "PBEsol": 2.97, "RPBE": 1.88}, "in_r²SCAN": {"with_no_vacancy": {"distance_from_the_site_Å": 0.9, "neighbours": {"N": {"count": 1, "shortest_Å": 2.4, "mean_Å": 2.4}, "Ta": {"count": 8, "shortest_Å": 2.71, "mean_Å": 3.01}}, "charge_e": -0.43, "volume_Å³": 19.9, "moment_μB": 0.0}, "at_the_start": {"neighbours": {"N": {"count": 2, "shortest_Å": 1.97, "mean_Å": 1.97}, "Ta": {"count": 3, "shortest_Å": 2.94, "mean_Å": 3.15}}, "charge_e": 0.36, "volume_Å³": 20.6, "moment_μB": 0.0, "atoms_near": "N 1.80 -0.69 -0.39; N -1.75 0.75 0.52; N 0.75 1.98 -1.77; N -1.04 -2.44 1.06; N 1.88 0.68 2.13; Ta -1.05 2.67 0.63; Ta -0.38 -2.92 -0.90; N -0.54 0.12 3.26; N 0.57 -2.11 -2.49; Ta 3.24 -0.46 1.03; N -2.77 0.04 -2.09; N 2.11 -2.09 1.81; N 0.92 3.15 1.16; Ta -3.23 1.27 -0.63; Ta 2.59 -1.49 -1.89; Ta 0.53 1.97 2.93"}}}, {"hop": 3, "cell": 2, "between_sites_of": "Ta", "no_barrier": "The guest hardly rests at its start, as its path rises by under 0.05 eV, on the band or in the single points.", "left_the_site": "With no vacancy beside it, the guest slid 1.1 Å off the site.", "no_binding": "The host seems to have settled around this guest, and that gain would count as the guest's.", "no_substitution_energy": "The host seems to have settled around this guest, and that gain would count as the guest's.", "doubts": ["At the start, the guest lies over 1 Å from its place in the hop of the host's own atom."], "barrier_of_the_host's_own_atom_eV": {"r²SCAN": 1.21, "PBEsol": 1.28, "RPBE": 1.1}, "vacancy's_formation_energy_with_no_guest_eV": {"r²SCAN": 2.35, "PBEsol": 2.76, "RPBE": 1.87}, "in_r²SCAN": {"with_no_vacancy": {"distance_from_the_site_Å": 1.1, "neighbours": {"N": {"count": 1, "shortest_Å": 2.48, "mean_Å": 2.48}, "Ta": {"count": 7, "shortest_Å": 2.64, "mean_Å": 2.92}}, "charge_e": -0.6, "volume_Å³": 20.2, "moment_μB": 0.0}, "at_the_start": {"neighbours": {"N": {"count": 3, "shortest_Å": 2.05, "mean_Å": 2.17}, "Ta": {"count": 6, "shortest_Å": 2.74, "mean_Å": 3.13}}, "charge_e": 0.25, "volume_Å³": 20.6, "moment_μB": 0.0, "atoms_near": "N 1.03 -1.69 -0.54; N -1.49 1.25 0.77; N 1.24 1.99 -0.32; N -0.33 -0.12 -2.61; Ta -0.37 -2.58 0.85; Ta -0.45 2.94 -0.15; Ta -2.82 -0.25 0.98; Ta -0.02 -2.08 -2.35; N 1.08 -2.22 2.22; N 3.36 -0.31 0.38; Ta 2.53 -2.15 0.74; N -2.03 -2.01 2.01; Ta -1.10 1.69 -2.86; N -0.60 0.20 3.45"}}}, {"hop": 4, "cell": 3, "between_sites_of": "Ta", "no_barrier": "From both sites the guest relaxed to within 1 Å of one place, so it makes no hop between them.", "no_binding": "The guest's places with and without the vacancy are 1.0 Å apart, so the difference between two sites might count as binding.", "doubts": ["At the start, the guest lies over 1 Å from its place in the hop of the host's own atom."], "substitution_energy_eV": {"r²SCAN": 1.97, "PBEsol": 1.92, "RPBE": 1.57}, "barrier_of_the_host's_own_atom_eV": {"r²SCAN": 2.21, "PBEsol": 2.28, "RPBE": 2.02}, "vacancy's_formation_energy_with_no_guest_eV": {"PBEsol": 2.16, "RPBE": 1.32}, "in_r²SCAN": {"with_no_vacancy": {"distance_from_the_site_Å": 0.2, "neighbours": {"N": {"count": 1, "shortest_Å": 2.23, "mean_Å": 2.23}, "Ta": {"count": 10, "shortest_Å": 2.71, "mean_Å": 3.08}}, "charge_e": -0.66, "volume_Å³": 19.9, "moment_μB": 0.0}, "at_the_start": {"neighbours": {"Ta": {"count": 7, "shortest_Å": 2.67, "mean_Å": 3.04}}, "charge_e": -0.62, "volume_Å³": 24.3, "moment_μB": 0.0, "atoms_near": "N 1.34 -0.56 -2.06; Ta -0.35 0.54 2.60; N -2.21 0.05 -1.72; Ta 2.77 0.20 -0.56; Ta -2.77 -0.76 0.12; Ta -1.04 -1.42 -2.46; N -2.15 -0.35 2.11; N 2.23 2.21 -0.14; Ta 1.65 -2.41 -1.23; N 1.38 -2.75 0.74; N 2.85 -0.13 1.49; N 0.20 2.45 2.13; Ta 2.14 1.77 1.86; Ta -1.32 1.55 -2.69; N 0.38 -1.27 3.13; N -0.29 -3.11 -1.36; N -1.86 2.97 0.12; N -0.11 2.93 -1.96"}}}], "run_times": ["r²SCAN relaxations and elastic bands in our DFT code, for a hop into a vacancy, 4 runs (111 atoms): 43 to 79 s each on one H200.", "searches for lower electronic states, and single points in r²SCAN, PBEsol and RPBE, in our DFT code, 9 runs (111 to 112 atoms): 40 to 142 s each on one H200.", "a search for paths on the learned potential PET-MAD-S 1.6, 4 runs (111 atoms): 81 to 106 s each on 4 vCPUs (AMD EPYC).", "r²SCAN relaxations and elastic bands in our DFT code, for a hop into a vacancy, 4 runs (111 atoms): 237 to 1,129 s each on 16 vCPUs (AMD EPYC).", "r²SCAN relaxations in our DFT code, of a guest on the host's site, 4 runs (112 atoms): 331 to 700 s each on 8 vCPUs (AMD EPYC).", "searches for lower electronic states, and single points in r²SCAN, PBEsol and RPBE, in our DFT code, 4 runs (112 atoms): 1,510 to 1,817 s each on 16 vCPUs (AMD EPYC).", "r²SCAN relaxation of an element's crystal in our DFT code, 2 runs (1 atoms): 7 to 11 s each on 8 vCPUs (AMD EPYC).", "PBEsol relaxation of an element's crystal in our DFT code, 2 runs (1 atoms): 7 to 8 s each on 8 vCPUs (AMD EPYC).", "RPBE relaxation of an element's crystal in our DFT code, 2 runs (1 atoms): 7 to 9 s each on 8 vCPUs (AMD EPYC).", "searches for lower electronic states, and single points in r²SCAN, PBEsol and RPBE, in our DFT code, 2 runs (112 atoms): 44 s each on one H100."]}